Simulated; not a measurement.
{"formula": "Au2Zn2Bi", "space_group": "I4/mmm", "property": "relaxed structure and formation energy", "method": {"name": "r²SCAN", "program": "dft", "known_error": "On compounds other than oxides and halides in our tests, it missed measured formation enthalpies by 0.06 eV per atom and volumes by 1.6% on average. Its competing phases and elements may have used any of our builds. Put on one zero, their energies agreed within 0.13 meV per atom in nine of ten, but about one magnetic run in fifty ended in another state."}, "notes": ["A learned potential took the relaxation's first steps, and DFT finished it. No distortion of lower symmetry was looked for, except any that an order of spins or orbitals brings, so the crystal may be unstable against one.", "The values with spin–orbit coupling rest on a further run, with no atom moved. All the others leave it out.", "The hull is built from a list of measured and predicted phases of these elements, in the same method. Most of those were relaxed by a learned potential and then loosely by DFT, which in a few left the potential's cell as it was.", "In our tests the cohesive energies of 22 transition metals missed by 0.4 eV per atom on average, and a compound carries its elements' errors in proportion.", "Without spin–orbit coupling, which lowers free atoms of Tl, Pb, Bi and Po, the cohesive energy is too high.", "The states at the Fermi level are averaged over about 0.1 eV.", "The formation energy is relative to fcc Au, hcp Zn and rhombohedral Bi.", "Our list of phases has no other structure of this formula, so none was compared."], "structure": {"cell": {"a": 3.903, "c": 12.827}, "sites": [["Au", "4e", 0, 0, 0.3865], ["Zn", "4d", 0, 0.5, 0.25], ["Bi", "2a", 0, 0, 0]], "relaxed_in": "r²SCAN", "before_relaxation": {"source": "a calculated one from the Alexandria database", "space_group": "I4/mmm", "cell": {"a": 3.914, "c": 13.146}, "sites": [["Au", "4e", 0, 0, 0.3879], ["Zn", "4d", 0, 0.5, 0.25], ["Bi", "2a", 0, 0, 0]]}}, "values": {"formation_energy_eV_per_atom": -0.104, "energy_above_hull_meV_per_atom": 82, "cohesive_energy_eV_per_atom": 2.52, "band_gap_eV": 0.0, "states_at_fermi_level_per_eV_per_atom": 0.35, "unenhanced_sommerfeld_coefficient_mJ_per_K2_per_mol_of_atoms": 0.83, "density_g_per_cm3": 12.47, "volume_Å3_per_atom": 19.54, "magnetic_order": "none", "formation_energy_with_spin_orbit_eV_per_atom": -0.1, "band_gap_with_spin_orbit_eV": 0.0, "states_at_fermi_level_with_spin_orbit_per_eV_per_atom": 0.4, "dimensions_of_bonding": 3, "is_polar": false, "nearest_neighbours_Å": {"Au–Zn": 2.62, "Au–Bi": 3.12}, "neighbours": {"Au": "4 Zn at 2.62 Å, 1 Au at 2.91 Å and 4 Bi at 3.12 Å", "Zn": "4 Au at 2.62 Å and 4 Zn at 2.76 Å", "Bi": "8 Au at 3.12 Å [distorted cube]"}, "shortest_distances_of_other_pairs_Å": {"Zn–Bi": 3.75, "Bi–Bi": 3.9}, "lowest_mixture_of_other_formulas": [{"formula": "AuZn", "space_group": "P2_13", "share_of_atoms": 0.8, "formation_energy_eV_per_atom": -0.232, "structure_is_by_analogy": true}, {"formula": "Bi", "share_of_atoms": 0.2}], "energy_above_that_mixture_meV_per_atom": 82}, "notes_on_the_results": {"notes": ["The AuZn in the mixture lies 10 meV per atom below a measured form, which is in space group Pm-3m (COD 1510322).", "No lower state came from starting with parallel or opposed spins."]}, "run_times": {"relaxation_and_ground_state": ["The learned potential PET-MAD, first guess at the structure, which DFT may not use (5 atoms): 14 s on 4 vCPUs (AMD EPYC).", "r²SCAN single point, 10 runs: from 4 s (5 atoms, 400 k-points, light settings) to 11 s (10 atoms, 200 k-points, spin-polarised, light settings) on 4 vCPUs, summing to 80 s.", "r²SCAN single point (10 atoms, 288 k-points, spin-polarised, light settings): 16 s on 16 vCPUs (Intel Xeon).", "r²SCAN relaxation (5 atoms, 400 k-points, 5 steps): 11 s on 4 vCPUs (Intel Xeon).", "r²SCAN single point with band energies (5 atoms, 512 k-points, bands at 210 k-points): 8 s on 4 vCPUs (AMD EPYC).", "r²SCAN single point with density of states (5 atoms, 243 k-points, 1,944-point k-mesh for the density of states): 7 s on 4 vCPUs (AMD EPYC).", "r²SCAN+SOC single point with density of states (5 atoms, 243 k-points, 1,944-point k-mesh for the density of states): 16 s on 16 vCPUs (AMD EPYC).", "Together these used 17 vCPU-minutes."]}}